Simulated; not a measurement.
{"property": "XPS core-level shifts at a defect", "host": "anatase TiO₂", "formula": "TiO2", "space_group": "I4_1/amd", "defect": "Al on a site of Ti next to Y on a site of Ti", "symbol": "Al_Ti–Y_Ti(-2)", "charge": -2, "series": ["Core-level shifts of Al in anatase TiO₂", "Core-level shifts of Y in anatase TiO₂", "Core-level shifts of the host's atoms around a guest on a site of Ti next to Y on a site of Ti in anatase TiO₂"], "method": "Every value is calculated by DFT, and not measured, in the plane-wave PAW program VASP 6.6.1. The cell has 162 sites, on a lattice from r²SCAN in our DFT code, with one mean-value k-point, a cutoff of 410 eV and the PAW files Al_GW, O, Ti_sv and Y_sv. The start is the lowest state of this charge in an earlier search of many sites, shapes and spins, in r²SCAN and HSE06. Its relaxation is in the meta-GGA r²SCAN, as a closed shell. That state's bonds, charges and core levels are used to choose at most three atoms, within 5.5 Å of the defect. On that structure, r²SCAN, the screened hybrid HSE06 and the GGA PBEsol give each one's binding energy as the difference of two total energies (ΔSCF), without and with a whole core hole. Its electron leaves the cell, the valence electrons relax, and the atoms and the other core electrons are held. The hole has no spin, and there is no spin–orbit coupling. Such an energy holds a constant of the PAW file, so only its shift is given, from a reference in the same supercell. Our own code aligns each cell with the perfect one by its far atoms' core levels, and takes out the potential of a charged defect's images, as Kumagai and Oba's point charges (Phys. Rev. B 89, 195205) in the crystal's calculated static permittivity. Bader charges are from critic2, with the smooth valence density summed in the whole density's basins, so they can differ from all-electron ones. The warm-ups start from neutral atoms' density, which in a charged cell draws a harmless warning from VASP's mixer (BRMIX).", "definitions": "A positive shift is to a higher binding energy. It's that between two peaks of one sample, with one Fermi level, in the limit of few defects. A defect that moves the Fermi level also moves all the peaks together, which isn't counted. A charged defect's own potential is counted, with no screening by free carriers or by a nearby defect of the other sign. The initial-state part is from the Kohn–Sham core level in the ground state, and the screening part is the rest, which is negative where the electrons screen the hole better than at the reference. The final state is the one that an SCF with a closed shell reached, and there are no satellites, widths or intensities. Few atoms lie beside a dilute defect, so a shift doesn't show that its peak could be seen. A small v is a vacancy.", "lab_check": "This method missed its lab check, whose mark was a mean miss of 25%. On 36 shifts of a host's atom with one or two known bonds changed, r²SCAN's mean miss was 0.63 eV, or 56% of the measured shifts' mean size (59% in HSE06 and 52% in PBEsol). Of the 34 that were measured at 0.3 eV or more, it gave 33 the right sign and 1 almost no shift, but it gave the smaller shift of Si–H in silicon the wrong sign. All are lines of O, C, Si, Ge or As, so no metal's line was checked, and none was measured at a lone defect in a bulk crystal. They are of the same bond at a surface, at an interface or in a film, where its strain, screening and charge differ. Our shift was too large in 13 of the 14 where our defect was charged (mostly O–H), and too small in 15 of the 22 where it was neutral. On 6 shifts between two forms of a guest, mostly in heavily doped or implanted samples, r²SCAN's mean miss was 2.55 eV (89%), with every sign right. Most of that miss is from two shifts in SiO₂ between forms of opposite charge, which it made about 2.5 times too large.", "known_error": "In our tests in r²SCAN, a cell about twice as large moved 35 shifts at 16 charged defects by a mean 0.02 eV (1.5% of their mean size) and at most 0.08, and 12 shifts at 6 neutral ones by a mean 0.04 eV (6%) and at most 0.15, at a deep defect in silicon. A cutoff of 600 eV with harder PAW files for the light elements moved 20 shifts by a mean 0.01 eV (0.7%). Like atoms' core levels in the perfect cells differ by up to 0.04 eV, and mostly by under 0.01, so a shift of under 0.1 eV means little. Searching 61 defects again, with three times the random moves, found a lower state at 7 of their 183 stable charges (4%).", "notes": ["In our tests on a few gas molecules, the frozen core of this PAW file for Al put two Al 2p shifts a mean 0.15 eV (12%) off all-electron ΔSCF's in PySCF."], "lines": [{"line": "Al 2p", "atom": "Al1", "which": "the defect's own Al", "neighbours_in_r²SCAN": "6 O at 1.85 to 1.94 Å", "Bader_charge_in_r²SCAN_e": 2.52, "against": "the line of Al_Ti(-1) in the same crystal", "shift_eV": {"r²SCAN": -0.19, "HSE06": -0.21, "PBEsol": -0.17}, "agreement_between_methods": "The three methods agree on the sign. They span 0.04 eV, or 21% of their mean size.", "parts_in_r²SCAN_eV": {"initial_state": -0.2, "screening": 0.01}, "alignment_and_images_included_in_r²SCAN_eV": -0.04, "reference_sites_in_r²SCAN": [{"neighbours": "6 O at 1.90 to 1.92 Å", "Bader_charge_e": 2.52}]}, {"line": "Y 3d", "atom": "Y2", "which": "the defect's own Y", "neighbours_in_r²SCAN": "6 O at 2.10 to 2.25 Å", "Bader_charge_in_r²SCAN_e": 2.21, "against": "the line of Y_Ti(-1) in the same crystal", "shift_eV": {"r²SCAN": -0.03, "HSE06": -0.04, "PBEsol": -0.03}, "agreement_between_methods": "The three methods agree that it's within 0.1 eV of zero. They span 0.01 eV.", "parts_in_r²SCAN_eV": {"initial_state": -0.04, "screening": 0.01}, "alignment_and_images_included_in_r²SCAN_eV": -0.08, "reference_sites_in_r²SCAN": [{"neighbours": "6 O at 2.12 to 2.24 Å", "Bader_charge_e": 2.21}]}, {"line": "O 1s", "atom": "O3", "which": "the O whose bonds the defect changes most, or one of several such, which is on or near a site of its own, 1.9 Å from the nearest part of the defect", "neighbours_in_r²SCAN": "1 Ti at 1.82 Å, 1 Al at 1.85 Å and 1 Y at 2.10 Å", "Bader_charge_in_r²SCAN_e": -1.31, "against": "the line of O in the perfect crystal", "shift_eV": {"r²SCAN": -0.31, "HSE06": -0.38, "PBEsol": -0.25}, "agreement_between_methods": "The three methods agree on the sign. They span 0.13 eV, or 41% of their mean size.", "parts_in_r²SCAN_eV": {"initial_state": -0.79, "screening": 0.48}, "alignment_and_images_included_in_r²SCAN_eV": -0.14, "reference_sites_in_r²SCAN": [{"neighbours": "3 Ti at 1.93 to 1.99 Å", "Bader_charge_e": -1.16}]}], "structure_in_r²SCAN": {"shape": "One Al lies on a 6-fold site of Ti, with 6 O at 1.85 to 1.94 Å. One Y lies on a 6-fold site of Ti, with 6 O at 2.10 to 2.25 Å. Those two atoms are 3.10 Å apart.", "largest_force_eV_per_Å": 0.03, "triplet_above_the_closed_shell_at_this_structure_and_k_point_eV": 2.87, "nearest_and_most_shifted_atoms": {"columns": "atom, x, y and z (Å from the defect's middle), Bader charge (e), and initial-state shift (eV; Al 2p, O 1s, Ti 2p and Y 3d) from its own site in the perfect crystal, or for one of the defect's own atoms from its reference", "rows": ["Al1 -0.001 0.949 1.229 +2.52 -0.20", "Y2 0.001 -0.949 -1.229 +2.21 -0.04", "O3 -0.005 1.065 -0.621 -1.31 -0.79", "O4 -0.001 0.935 3.119 -1.27 -0.42", "O5 -1.867 0.917 1.534 -1.26 -0.38", "O6 1.866 0.910 1.533 -1.26 -0.37", "O7 0.003 2.829 0.887 -1.24 -0.58", "O8 -0.003 -0.980 1.021 -1.28 -0.72", "O9 -2.039 -1.011 -1.814 -1.20 -0.36", "O10 2.042 -1.005 -1.813 -1.20 -0.36", "O11 -0.004 -3.016 -0.692 -1.20 -0.41", "O12 -0.004 -0.993 -3.483 -1.20 -0.40", "Ti13 1.860 0.888 3.515 +2.32 -0.18", "Ti14 -1.864 0.890 3.518 +2.32 -0.19", "Ti15 -0.004 2.785 -1.202 +2.31 -0.40", "Ti16 -0.007 -2.786 1.216 +2.29 -0.60", "Ti17 0.007 4.617 1.180 +2.31 -0.47"]}, "references": {"Al_Ti(-1)": "One Al lies on a 6-fold site of Ti, with 6 O at 1.90 to 1.92 Å.", "Y_Ti(-1)": "One Y lies on a 6-fold site of Ti, with 6 O at 2.12 to 2.24 Å."}, "primitive_cell_Å": ["-3.7775 0.0000 0.0000", "0.0000 -3.7775 0.0000", "1.8888 1.8888 4.7904"], "supercell_matrix": [[2, -1, 2], [1, -2, -2], [4, 1, 1]], "nearest_image_Å": 12.8}, "run_times": ["r²SCAN relaxation in VASP, with core levels and a triplet's single point, 3 runs (162 atoms): 797 to 1,189 s each on 16 vCPUs (AMD EPYC, Intel Xeon).", "r²SCAN relaxation of the perfect cell in VASP, with core levels and Bader charges (162 atoms): 393 s on 16 vCPUs (AMD EPYC).", "r²SCAN single point in VASP, and its Bader charges in critic2, 4 runs (162 atoms): 346 to 612 s each on 16 vCPUs (AMD EPYC, Intel Xeon).", "r²SCAN single points without a core hole and with each, in VASP, from a semilocal warm-up, 4 runs (162 atoms): 614 to 1,542 s each on 16 vCPUs (AMD EPYC).", "HSE06 single point without a core hole, in VASP, from a semilocal warm-up, 4 runs (162 atoms): 1,443 to 3,287 s each on 16 vCPUs (AMD EPYC, Intel Xeon).", "HSE06 single point with a core hole, in VASP, from a semilocal warm-up, 6 runs (162 atoms): 1,610 to 3,587 s each on 16 vCPUs (AMD EPYC, Intel Xeon).", "PBEsol single points without a core hole and with each, in VASP, from a semilocal warm-up, 4 runs (162 atoms): 368 to 1,138 s each on 16 vCPUs (AMD EPYC, Intel Xeon).", "PBEsol single point without a core hole, in VASP, from a semilocal warm-up (162 atoms): 159 s on 16 vCPUs (AMD EPYC)."]}